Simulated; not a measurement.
{"formula": "RhIr5B4", "space_group": "C2/m", "property": "surface energy and work function", "of": {"face": "(0 0 1)", "termination": "half a plane of Ir, with Ir at 0.89 Å and B at 0.97 Å beneath it as cut"}, "method": {"name": "r²SCAN on a slab", "program": "dft", "known_error": "In our r²SCAN tests, work functions were 0.2 eV too low on average and up to 0.7 (37 faces of 16 crystals), and five elements' mean surface energies within 21% of measurement; compounds' are untested."}, "notes": ["The surface stress is rough: in our test on one face of a metal, it went from 0.8 to 1.9 N/m with the mesh and the thickness.", "The cut leaves half of one plane on each side, and a face that ends in a whole plane can have very different values.", "The cut breaks 22.8 Ir–B (2.06 to 2.32 Å), 22.8 Ir–Ir (2.82 to 2.85 Å) and 4.6 Rh–Ir (2.85 Å) bonds per nm², for the two new faces together.", "The slab is bare and stoichiometric. A learned potential (PET-OMat) chose its cut and starting positions, from which r²SCAN relaxed it. A reconstruction may have been missed, and no other thickness was tried.", "The values leave out spin–orbit coupling."], "values": {"surface_energy_J_per_m2": 2.7, "work_function_eV": 4.96, "tensile_surface_stress_averaged_over_directions_N_per_m": 3.0, "outer_atoms_move_out_from_slab_middle_A": {"Ir": -0.35}}, "structure": {"cell": {"a": 15.509, "b": 2.828, "c": 5.708, "beta": 111.32}, "sites": [["Rh", "2a", 0, 0, 0], ["Ir", "2c", 0, 0, 0.5], ["Ir", "4i", 0.3287, 0, 0.3323], ["Ir", "4i", 0.3292, 0, 0.8274], ["B", "4i", 0.1261, 0, 0.8758], ["B", "4i", 0.4324, 0, 0.683]], "relaxed_in": "r²SCAN", "starting_structure": "a calculated one from the Alexandria database", "slab": {"atoms": 60, "thickness_A": 16.0, "surface_cell": {"a": 5.66, "b": 7.88, "gamma": 79.7}}}, "ground_state": {"method": "r²SCAN", "program": "dft", "energy_above_hull_meV_per_atom": 6, "magnetic_order": "none"}, "notes_on_the_results": {"notes": ["Another cut of this face gives 2.76 J/m², as the mean of its two sides."]}, "run_times": {"this_property": ["The learned potential PET-OMat, first guess at the structure, which DFT may not use (10 atoms): 16 s on 4 vCPUs (AMD EPYC).", "The learned potential PET-OMat, screening and relaxations of candidate slabs, 3 runs (at most 112 atoms): from 50 s (1 face) to 7.9 min (14 faces) on 16 vCPUs, summing to 9.8 min.", "r²SCAN relaxation in a fixed cell, 5 runs (cell with vacuum): from 26 s (20 atoms, 91 k-points, 6 steps) to 2.7 min (60 atoms, 35 k-points, 7 steps) on 16 vCPUs, summing to 6.5 min.", "r²SCAN single point, 10 runs: from 17 s (10 atoms, 1,800 k-points) to 3.4 min (30 atoms, 140 k-points, cell with vacuum) on 16 vCPUs, summing to 12 min.", "Together these used 7.6 vCPU-hours.", "These runs were for 5 cuts of its faces together."]}}